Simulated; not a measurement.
{"subject": "Segregation of O as an interstitial to the (101) twin boundary of TiSi2 (C54)", "series": ["Guests as interstitials at the (101) twin boundary of TiSi2 (C54), in which the guest changes", "O as an interstitial at the grain boundaries of TiSi2 (C54), in which the boundary changes"], "method": "Plane-wave PAW r²SCAN, at a cutoff of 540 eV, with no spin–orbit coupling, zero-point energy or entropy. The periodic cell has 168 sites and one guest for every 0.80 nm² of the boundary, 9.6 Å from its images. Its size is fixed, and its second boundary, whose atoms are held, is 14.5 Å away. The learned potential PET-MAD proposed forms at the boundary from 66 starts. r²SCAN relaxed 6 of those forms, mostly the likeliest to be lowest. The perfect crystal, in a cell of 96 sites, was searched likewise. Throughout, the perfect crystal included, the guest is an added atom. It may prefer another sort of site, which isn't compared here. A guest beside a vacancy wasn't tried, and a large one may lie lower there. Relaxations ran to 0.015 eV/Å, looser than the program's default, on 6 k-points with a Gaussian smearing of 0.25 eV. Each energy is a single point on 24 k-points, at a smearing of 0.15 eV, with a search for lower electronic states, extrapolated to no smearing. In those the program solves a few k-points and interpolates to the rest, which isn't its default, and the search's trials take a coarser mesh. The other cells' meshes are about as dense. The other methods are such single points on r²SCAN's lowest structures, scaled to their own volume of TiSi2: PBEsol (510 eV, lengths × 0.996) and RPBE (510 eV, lengths × 1.0114). Neighbours are an element's atoms up to 1.25 times as far as its nearest. A segregation energy is a form's energy less that of the guest's lowest form in the perfect crystal, so a negative one means that the boundary binds it. Whether the guest would dissolve or precipitate isn't tested.", "known_errors": "In our tests on 6 cases in conducting compounds, twice the area moved the lowest segregation energy by 0.03 eV on average (3% of the mean size, and at most 0.05 eV), and the change in the work of separation by 0.02 eV on average (2% of the mean size, and at most 0.03 eV). Harder searches on other potentials found a form over 0.05 eV lower, in the bulk or at the boundary, in 1 of 20 random cases, and on the faces in 1 of 20. The wider cells were of NiAl, RuAl and TiN, the searches were in those, ZrN and TaN, and neither had a silicide or an antisite. An added guest in a conducting compound has many forms. ", "lab_check": "Too few measurements could be compared to pass or fail our segregation energies in conducting compounds. Against the only one, a loosely measured free energy in NiAl, r²SCAN bound the guest too strongly, by 438% of the measured size.", "clean_boundary": {"method": "r²SCAN", "crystal": "C54", "disorientation_deg": 58.59, "energy_J_m2": 0.306, "excess_volume_A": -0.12, "work_of_separation_J_m2": 3.55, "roomiest_hole_radius_A": 1.76, "roomiest_hole_radius_in_the_bulk_A": 1.74, "repeat_in_coincidence_cells": 1, "found_by": "A search of 928 trials on interatomic potentials, ranked by the learned PET-MAD, varied the grains' slide, the boundary's number of atoms and its repeat, at the crystal's composition. r²SCAN relaxed the lowest candidates, and this is the lowest of those that ended soundly, or the simplest that ties with it."}, "in_the_perfect_crystal": [{"form": "interstitial", "r²SCAN": {"nearest_site_of_the_clean_cell_A": 1.44, "guest_to_neighbours_A": {"Si": [1.75, 1.76], "Ti": [1.94, 2.35, 2.35]}, "guest_Voronoi_volume_A3": 9.5, "largest_move_of_the_host_A": 0.37, "guest_Bader_charge_e": -1.71}}, {"form": "interstitial", "r²SCAN": {"nearest_site_of_the_clean_cell_A": 1.26, "guest_to_neighbours_A": {"Si": [1.68, 1.68], "Ti": [2.24, 2.24]}, "guest_Voronoi_volume_A3": 9.8, "largest_move_of_the_host_A": 0.45, "guest_Bader_charge_e": -1.77, "above_the_lowest_eV": 0.04}}], "at_the_boundary": [{"form": "interstitial, on the plane", "such_places_per_nm2": 4.98, "r²SCAN": {"nearest_site_of_the_clean_cell_A": 1.18, "guest_to_neighbours_A": {"Si": [1.66, 1.73], "Ti": [2.16, 2.16]}, "guest_Voronoi_volume_A3": 9.7, "largest_move_of_the_host_A": 0.48, "guest_Bader_charge_e": -1.75, "segregation_energy_eV": -0.46}}, {"form": "interstitial, 0.8 Å from the plane", "such_places_per_nm2": 9.95, "r²SCAN": {"nearest_site_of_the_clean_cell_A": 1.22, "guest_to_neighbours_A": {"Si": [1.68, 1.72], "Ti": [2.24, 2.29]}, "guest_Voronoi_volume_A3": 9.7, "largest_move_of_the_host_A": 0.48, "guest_Bader_charge_e": -1.74, "segregation_energy_eV": -0.13}}, {"form": "interstitial, 2.8 Å from the plane", "such_places_per_nm2": 9.95, "r²SCAN": {"nearest_site_of_the_clean_cell_A": 1.39, "guest_to_neighbours_A": {"Si": [1.73, 1.77], "Ti": [1.97, 2.26]}, "guest_Voronoi_volume_A3": 9.7, "largest_move_of_the_host_A": 0.4, "guest_Bader_charge_e": -1.71, "segregation_energy_eV": -0.02}}, {"form": "interstitial, 1.2 Å from the plane", "such_places_per_nm2": 9.95, "r²SCAN": {"nearest_site_of_the_clean_cell_A": 1.51, "guest_to_neighbours_A": {"Si": [1.76, 1.77], "Ti": [1.99, 2.01]}, "guest_Voronoi_volume_A3": 9.4, "largest_move_of_the_host_A": 0.3, "guest_Bader_charge_e": -1.7, "segregation_energy_eV": 0.05}}, {"form": "interstitial, 3.6 Å from the plane", "such_places_per_nm2": 9.95, "r²SCAN": {"nearest_site_of_the_clean_cell_A": 1.57, "guest_to_neighbours_A": {"Si": [1.76, 1.83], "Ti": [1.97, 2.1]}, "guest_Voronoi_volume_A3": 9.5, "largest_move_of_the_host_A": 0.37, "guest_Bader_charge_e": -1.68, "segregation_energy_eV": 0.05}}, {"form": "interstitial, 1.5 Å from the plane", "such_places_per_nm2": 9.95, "r²SCAN": {"nearest_site_of_the_clean_cell_A": 1.5, "guest_to_neighbours_A": {"Si": [1.72, 1.77], "Ti": [1.99, 2.0]}, "guest_Voronoi_volume_A3": 9.6, "largest_move_of_the_host_A": 0.41, "guest_Bader_charge_e": -1.71, "segregation_energy_eV": 0.06}}], "lowest_form": {"segregation_energy_eV": {"r²SCAN": -0.46, "PBEsol": -0.37, "RPBE": -0.39}, "agreement": "The methods agree on the sign. In r²SCAN, PBEsol and RPBE the boundary binds the guest. They span 0.09 eV, or 20% of the largest."}, "cohesion": {"method": "The cell is parted at the weakest cut that was found for the clean boundary (others may be as weak) by 13 Å of vacuum, with a dipole correction, and relaxed. The change in the work of separation is the guest's energy on the faces less that in its lowest form at the boundary (Rice and Wang's measure), so a positive one strengthens it and a negative one embrittles it. This is ideal brittle parting, with no plasticity, and it matters only as far as the guest gathers there. r²SCAN relaxed 3 of the potential's forms on the faces.", "lab_check": "Too few measurements could be compared to pass or fail our changes to cohesion in conducting compounds. r²SCAN had the right sign for 0 of 2 guests that mechanical tests find to strengthen NiAl's boundaries, or for 2 of 2 with the guest left where the cut finds it. No other compound was checked.", "doubts": ["Some of these results are doubtful; see the notes after them."], "with_the_guest_in_its_lowest_form_on_or_just_under_either_face": {"form": "added, 0.9 Å beyond the outermost plane of a face that ends in Si and Ti", "r²SCAN": {"guest_to_neighbours_A": {"Si": [1.73], "Ti": [2.0, 2.11]}, "largest_move_of_the_host_A": 0.97, "guest_Bader_charge_e": -1.51, "change_in_work_function_eV": 0.03, "segregation_energy_eV": -3.29}, "change_in_work_of_separation_eV_per_guest": {"r²SCAN": -2.83, "PBEsol": -2.79, "RPBE": -2.87}, "at_this_coverage": {"r²SCAN": {"J_m2": -0.56, "percent_of_the_clean_work": -15.9}}, "agreement": "The methods agree on the sign. In r²SCAN, PBEsol and RPBE it lowers the work of separation of the boundary. They span 0.08 eV, or 3% of the largest."}, "with_the_guest_left_where_that_cut_finds_it": "the same form", "notes_on_the_results": {"doubts": ["The host's moves on the faces count from a stored cell, which moves by up to 0.6 Å with no guest.", "In r²SCAN, on the faces, the cell without the guest is magnetic, which may be an artefact."]}}, "structure": {"about": "The lowest form at the boundary, relaxed in r²SCAN, in Å, from the guest outwards. The boundary is normal to z.", "cell": [[8.228, 4.885, 0.0], [-8.228, 4.885, 0.0], [0.0, 0.0, 28.94]], "atoms": "O 0.00 0.00 0.00; Si -1.09 -1.26 0.00; Si 0.22 1.72 0.00; Ti 0.68 0.03 2.04; Ti 0.68 0.03 -2.04; Si 2.28 -1.10 0.00; Si -2.12 0.03 2.09; Si -2.12 0.03 -2.09; Si -2.79 1.29 0.00; Ti 2.84 1.36 0.00; Si 0.04 -3.36 0.00; Si 1.41 -2.39 2.04; Si 1.42 -2.39 -2.04; Ti -1.35 2.49 -1.99; Ti -1.35 2.49 1.99; Ti -1.35 -2.44 -2.13; Ti -1.36 -2.44 2.13; Si 1.44 2.48 2.07; Si 1.44 2.48 -2.07; Ti -3.53 -1.14 0.00; Si 3.50 0.04 2.08; Si 3.50 0.04 -2.08; Si -0.79 4.04 0.00; Si -0.02 -1.22 4.15; Si -0.02 -1.22 -4.15; Si -0.64 1.22 4.12; Si -0.64 1.22 -4.12; Si 2.03 1.20 4.15; Si 2.03 1.20 -4.15; Ti 4.84 -1.12 0.00; Si -2.71 -1.24 -4.17; Si -2.71 -1.24 4.17; Ti 2.76 -1.24 4.14; Ti 2.76 -1.24 -4.14; Si 4.08 -2.40 -2.07; Si 4.08 -2.40 2.07; Si -4.75 0.05 -2.09; Si -4.75 0.05 2.09; Si -4.15 -2.39 2.11; Si -4.15 -2.39 -2.11; Si -0.04 3.66 4.12; Ti -3.43 1.20 -4.15; Ti -3.43 1.20 4.15; Si -0.04 3.66 -4.12; Si -0.62 -3.68 4.16; Si -0.62 -3.68 -4.17; Ti -5.46 1.32 0.00; Si 5.51 1.35 0.00; Si 2.03 -3.68 4.14; Si 2.03 -3.68 -4.14; Si -6.13 -1.10 0.00; Ti -1.36 -0.06 -6.21; Ti -1.36 -0.06 6.21; Si 1.41 -0.07 6.22; Si 1.42 -0.07 -6.22; Si 6.12 0.04 -2.08; Si 6.12 0.04 2.08; Ti 4.81 1.20 4.16; Ti 4.81 1.20 -4.16; Ti 0.70 2.38 6.20; Ti 0.70 2.38 -6.20; Ti 0.70 -2.51 6.21; Ti 0.70 -2.51 -6.21; Si -2.08 2.37 6.22; Si -2.08 2.37 -6.22; Ti -5.48 -1.23 4.15; Ti -5.48 -1.24 -4.15; Si 5.53 -1.25 4.15; Si -2.07 -2.51 6.23; Si 5.53 -1.25 -4.15; Si -2.07 -2.51 -6.23; Si 4.08 -0.08 -6.23; Si 4.08 -0.08 6.23; Si -4.14 -0.07 6.23; Si -4.14 -0.07 -6.23; Si 3.48 2.37 -6.23; Si 3.48 2.37 6.23; Si 3.47 -2.52 6.22; Si 3.47 -2.52 -6.22; Ti -7.56 0.04 2.01; Ti -7.56 0.04 -2.01; Si -0.03 1.11 8.28; Si -0.03 1.11 -8.28; Si -0.64 -1.34 8.28; Si -0.64 -1.34 -8.28; Si 2.04 -1.35 -8.29; Si 2.04 -1.35 8.29; Si -2.70 1.09 8.29; Si -2.70 1.09 -8.29; Ti 2.75 1.09 8.31; Ti 2.75 1.09 -8.31; Si -0.64 3.55 8.28; Si -0.64 3.55 -8.28; Ti -3.42 -1.35 8.31; Ti -3.42 -1.35 -8.31; Si -0.03 -3.78 -8.28; Si -0.03 -3.78 8.28; Si -6.82 -0.07 6.22; Si -6.82 -0.07 -6.22; Si 2.04 3.54 -8.29; Si 2.04 3.54 8.29; Ti 6.86 -0.07 -6.21; Ti 6.86 -0.07 6.21; Ti 4.81 -1.35 8.31; Ti 4.81 -1.35 -8.31; Ti -5.48 1.09 -8.31; Ti -5.48 1.09 8.31; Si 5.52 1.09 -8.29; Si 5.52 1.09 8.29; Ti 0.70 -0.17 -10.35; Ti 0.70 -0.17 10.35; Si -2.08 -0.17 -10.35; Si -2.08 -0.17 10.35; Ti -1.36 2.27 10.35; Ti -1.36 2.27 -10.35; Si 1.42 2.27 10.35; Si 1.42 2.27 -10.35; Ti -1.36 -2.62 10.35; Ti -1.36 -2.62 -10.35; Si 1.42 -2.61 -10.35; Si 1.42 -2.61 10.35; Si 3.49 -0.20 -10.38; Si 3.49 -0.20 10.38; Si 4.07 2.24 -10.38; Si 4.07 2.24 10.38; Si -4.15 2.24 -10.38; Si -4.15 2.24 10.38; Si -4.74 -0.20 -10.38; Si -4.74 -0.20 10.38; Si 6.15 -0.17 -10.35; Si 6.15 -0.17 10.35; Si -0.63 0.99 12.41; Si -0.63 0.99 -12.41; Si -0.04 -1.45 12.41; Si -0.04 -1.45 -12.41; Si 2.01 0.98 -12.44; Si 2.02 0.98 12.44; Ti -7.53 -0.17 10.35; Ti -7.53 -0.17 -10.35; Si -2.68 -1.46 -12.44; Si -2.68 -1.46 12.44; Si -0.04 3.44 12.41; Si -0.04 3.44 -12.41; Ti 2.76 -1.46 -12.49; Ti 2.76 -1.46 12.49; Ti -3.43 0.98 -12.49; Ti -3.43 0.98 12.49; Si -0.63 -3.89 12.41; Si -0.63 -3.89 -12.41; Ti 4.80 0.98 -12.49; Ti 4.80 0.98 12.49; Si 5.55 -1.46 -12.44; Si 5.55 -1.46 12.44; Ti -5.47 -1.46 -12.49; Ti -5.47 -1.46 12.49; Si -6.21 0.98 -12.44; Si -6.21 0.98 12.44; Si 1.31 -0.28 -14.47; Ti -1.34 -0.29 -14.47; Ti 0.68 2.16 -14.47; Ti 0.68 -2.73 -14.47; Si -1.98 2.16 -14.47; Si -1.98 -2.73 -14.47; Si 3.38 1.95 -14.47; Si -4.05 -0.49 -14.47; Si 4.18 -0.49 -14.47; Si -4.85 1.95 -14.47; Ti 6.88 -0.29 -14.47; Si -6.91 -0.28 -14.47"}, "run_times": ["relaxations with the learned potential PET-MAD, which propose the guest's sites, 3 runs (96 to 168 atoms): 152 to 594 s each on 16 vCPUs (AMD EPYC).", "r²SCAN relaxation, 18 runs (96 to 169 atoms): 93 to 834 s each on 8 vCPUs (AMD EPYC, Intel Xeon).", "r²SCAN single point, with a search for lower electronic states, in the DFT code, 3 runs (96 to 97 atoms): 325 to 349 s each on 8 vCPUs (AMD EPYC).", "PBEsol stresses of the perfect crystal, for its lattice, in the DFT code (6 atoms): 76 s on 16 vCPUs (AMD EPYC).", "PBEsol single point, with a search for lower electronic states, in the DFT code, 2 runs (96 to 97 atoms): 181 to 206 s each on 8 vCPUs (AMD EPYC).", "RPBE stresses of the perfect crystal, for its lattice, in the DFT code (6 atoms): 59 s on 16 vCPUs (AMD EPYC).", "RPBE single point, with a search for lower electronic states, in the DFT code, 2 runs (96 to 97 atoms): 165 to 172 s each on 8 vCPUs (AMD EPYC).", "r²SCAN single point, with a search for lower electronic states, in the DFT code, 7 runs (168 to 169 atoms): 563 to 902 s each on 16 vCPUs (AMD EPYC, Intel Xeon).", "PBEsol single point, with a search for lower electronic states, in the DFT code, 4 runs (168 to 169 atoms): 28 to 46 s each on one H200.", "RPBE single point, with a search for lower electronic states, in the DFT code, 4 runs (168 to 169 atoms): 20 to 39 s each on one H200.", "r²SCAN relaxation, 7 runs (168 to 169 atoms): 48 to 82 s each on one H200.", "r²SCAN single point, with a search for lower electronic states, in the DFT code, 2 runs (168 to 169 atoms): 108 to 117 s each on one H200."]}